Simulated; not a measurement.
{"formula": "YPSe3S", "space_group": "P-1", "property": "relaxed structure and formation energy", "method": {"name": "r²SCAN+rVV10", "program": "dft", "known_error": "On layered crystals in our tests, it missed measured formation enthalpies by 0.08 eV per atom and volumes by 1.9% on average. Its competing phases and elements may have used any of our builds. Put on one zero, their energies agreed within 0.13 meV per atom in nine of ten, but about one magnetic run in fifty ended in another state."}, "notes": ["A learned potential took the relaxation's first steps, and DFT finished it. No distortion of lower symmetry was looked for, except any that an order of spins or orbitals brings, so the crystal may be unstable against one.", "The hull is built from a list of measured and predicted phases of these elements, in the same method. Most of those were relaxed by a learned potential and then loosely by DFT, which in a few left the potential's cell as it was.", "In our tests the cohesive energies of 22 transition metals missed by 0.4 eV per atom on average, and a compound carries its elements' errors in proportion.", "A label such as Se1 counts that element's sites, in the structure's order.", "The formation energy is relative to hcp Y (ferromagnetic in r²SCAN+rVV10, unlike the real metal; the moments lower that metal by about 40 meV per Y atom), black P (measured enthalpies usually start from red P or else from white P, which lies higher), trigonal Se and orthorhombic S₈.", "The gap in r²SCAN+rVV10 is typically 20 to 30% too narrow, by our tests."], "values": {"formation_energy_eV_per_atom": -1.042, "energy_above_hull_meV_per_atom": 11, "cohesive_energy_eV_per_atom": 4.22, "band_gap_eV": 1.57, "gap_is_direct": false, "least_direct_gap_eV": 1.63, "density_g_per_cm3": 4.13, "volume_Å3_per_atom": 26.08, "magnetic_order": "none", "dimensions_of_bonding": 2, "is_polar": false, "nearest_neighbours_Å": {"P–S": 2.07, "P–Se": 2.16, "Y–Se": 2.84}, "neighbours": {"Y": "5 Se (1 at 2.84, 3 at 2.92 and 1 at 3.17 Å) and 2 S at 2.84 and 2.87 Å [1 more Se at 3.91 Å]", "P": "1 S at 2.07 Å and 3 Se (1 at 2.16, 1 at 2.22 and 1 at 2.23 Å)", "Se1": "1 P at 2.22 Å and 2 Y at 2.92 Å", "Se2": "1 P at 2.23 Å and 2 Y at 2.92 and 3.17 Å", "Se3": "1 P at 2.16 Å and 1 Y at 2.84 Å", "S": "1 P at 2.07 Å and 2 Y at 2.84 and 2.87 Å"}, "shortest_distances_of_other_pairs_Å": {"Y–P": 3.43}, "lowest_mixture_of_other_formulas": [{"formula": "YPSe4", "space_group": "P2_1/c", "share_of_atoms": 0.75, "formation_energy_eV_per_atom": -0.992, "structure_is_by_analogy": true}, {"formula": "YPS4", "space_group": "I4_1/acd", "share_of_atoms": 0.25, "formation_energy_eV_per_atom": -1.235, "structure_is_from": "the Materials Project"}], "energy_above_that_mixture_meV_per_atom": 11}, "structure": {"cell": {"a": 6.588, "b": 6.67, "c": 7.165, "alpha": 87.01, "beta": 87.03, "gamma": 85.32}, "sites": [["Y", "2i", 0.2052, 0.2227, 0.0638], ["P", "2i", 0.3025, 0.754, 0.7974], ["Se", "2i", 0.0904, 0.0224, 0.736], ["Se", "2i", 0.3792, 0.7657, 0.0959], ["Se", "2i", 0.4275, 0.2619, 0.3874], ["S", "2i", 0.1156, 0.5235, 0.7722]], "relaxed_in": "r²SCAN+rVV10", "before_relaxation": {"source": "a calculated one from the Open Quantum Materials Database", "space_group": "P-1", "cell": {"a": 6.644, "b": 6.736, "c": 7.694, "alpha": 87.78, "beta": 87.37, "gamma": 84.52}, "sites": [["Y", "2i", 0.2037, 0.2199, 0.0582], ["P", "2i", 0.3021, 0.751, 0.8093], ["Se", "2i", 0.0849, 0.0176, 0.7483], ["Se", "2i", 0.3796, 0.7716, 0.0888], ["Se", "2i", 0.4258, 0.2674, 0.3617], ["S", "2i", 0.1184, 0.5205, 0.7883]]}}, "notes_on_the_results": {"notes": ["Through its 5 Se and 2 S, Y shares edges with 3 Y and 3 P, and a corner with 1 P. Through its 3 Se and 1 S, P shares edges with 3 Y, and a corner with 1 Y.", "The strongest bonds, judged by their lengths, form layers, and the shortest contact between those is Se–Se at 3.65 Å.", "Another structure of this formula, one from OQMD in space group P-1 too but with its atoms arranged differently, lies 9 meV per atom below the crystal. That structure has a formation energy of −1.051 eV per atom and 25.8 Å³ per atom, and is listed with 12 atoms in its primitive cell. On its own mesh of k-points, that structure's gap is 1.6 eV in r²SCAN+rVV10.", "No moments survive from a start with parallel spins.", "The band gap is indirect, from Γ to a point near k = (0.06, 0.02, 0.26). At their nearest, the two edges' k-points lie 0.23 Å⁻¹ apart. The least direct gap lies at a point near k = (0.11, 0, 0.33). Here k is in the reciprocal axes of the conventional cell."]}, "run_times": {"relaxation_and_ground_state": ["The learned potential PET-MAD, first guess at the structure, which DFT may not use (12 atoms): 20 s on 4 vCPUs (AMD EPYC).", "r²SCAN+rVV10 single point (12 atoms, 36 k-points, spin-polarised): 10 s on 16 vCPUs (AMD EPYC).", "r²SCAN+rVV10 relaxation, 2 runs (12 atoms): 14 s (36 k-points, 9 steps) and 14 s (144 k-points, 2 steps) on 16 vCPUs (AMD EPYC).", "r²SCAN+rVV10 single point with band energies, 3 runs (12 atoms, 36 k-points): from 7 s (bands at 15 k-points) to 11 s (bands at 55 k-points) on 16 vCPUs (AMD EPYC), summing to 27 s.", "Together these used 19 vCPU-minutes."]}}